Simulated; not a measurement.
{"formula": "In4Se3", "space_group": "Pnnm", "property": "relaxed structure and ground state", "method": {"name": "AM05", "program": "VASP 6.6.1", "in_general": "The crystal is relaxed with density functional theory in VASP, a plane-wave PAW code, using AM05, a GGA functional, with spin. DFT starts from a learned potential's guess (PET-MAD or PET-OMat) where that lies near the starting structure, and from the starting structure too where the guess goes far. A few collinear magnetic orders are tried wherever a moment survives, and the relaxation keeps the starting symmetry unless such an order lowers it. All this is at 0 K, for perfectly ordered crystals, without zero-point energy, spin–orbit coupling, a Hubbard U or long-range dispersion forces. VASP gives the energies, forces and stresses, and our own optimiser moves the atoms and the cell, with the stress corrected for the finite cutoff."}, "values": {"volume_Å3_per_atom": 27.47, "density_g_per_cm3": 6.01, "formation_energy_eV_per_atom": -0.401, "band_gap_eV": 0.08, "least_direct_gap_eV": 0.08, "magnetic_order": "none"}, "structure": {"cell": {"a": 12.294, "b": 15.166, "c": 4.126}, "sites": [["In", "4g", 0.0222, 0.1845, 0], ["In", "4g", 0.1039, 0.4234, 0], ["In", "4g", 0.1438, 0.0301, 0], ["In", "4g", 0.1628, 0.7079, 0], ["Se", "4g", 0.3442, 0.4211, 0], ["Se", "4g", 0.3504, 0.093, 0], ["Se", "4g", 0.3643, 0.7692, 0]], "relaxed_in": "AM05", "starting_structure": "a calculated one from the Materials Project", "before_relaxation": {"space_group": "Pnnm", "cell": {"a": 12.485, "b": 15.579, "c": 4.115}, "sites": [["In", "4g", 0.0263, 0.188, 0], ["In", "4g", 0.1069, 0.4247, 0], ["In", "4g", 0.1439, 0.0361, 0], ["In", "4g", 0.1603, 0.7108, 0], ["Se", "4g", 0.343, 0.4293, 0], ["Se", "4g", 0.3472, 0.0988, 0], ["Se", "4g", 0.3599, 0.7705, 0]]}}, "notes_on_the_results": {"notes": ["Relaxed In₄Se₃: space group Pnnm, 28 atoms in the primitive cell, 27.47 Å³ per atom, 6.01 g/cm³", "Neighbours: In1 has 2 In at 2.78 and 2.80 Å and 4 Se (2 at 2.80 and 2 at 3.41 Å) [InSe₄, flat, with angles of 75, 95 and 169°]. In2 has 5 Se (1 at 2.96, 2 at 3.14 and 2 at 3.35 Å) and 1 In at 3.45 Å [2 more Se at 3.74 Å]. In3 and In4 have 3 Se at 2.65 to 2.71 Å and 1 In at 2.78 to 2.80 Å [InSe₃, with angles of 99, 100, 102 and 106°]. Se1 has 5 In (2 at 2.65, 1 at 2.96 and 2 at 3.41 Å). Se2 has 5 In (2 at 2.70, 1 at 2.71 and 2 at 3.35 Å). Se3 has 5 In (1 at 2.65, 2 at 2.80 and 2 at 3.14 Å).", "Formation energy: −0.401 eV per atom, from tetragonal In (space group I4/mmm) and trigonal Se (space group P3_121).", "Magnetism: no moments survive from a start with parallel spins.", "Band gap (AM05): 0.08 eV, direct, at a point near k = (0, 0.08, 0). The valence bands are as high at a point near k = (0.02, 0, 0.07), to within 0.01 eV. Here k is in the reciprocal axes of the conventional cell."]}, "run_times": {"this_calculation": ["VASP, AM05 single point (28 atoms, 8 k-points, spin-polarised, light settings): 2.8 min on 32 vCPUs (AMD EPYC).", "The learned potential PET-OMat, finite-difference Hessian to precondition DFT's relaxation, 2 runs (28 atoms): 8 to 14 s each on 4 vCPUs (AMD EPYC).", "VASP, AM05 relaxation, 2 runs (28 atoms): 15 min (12 k-points, 6 steps) and 17 min (24 k-points, 4 steps) on 32 vCPUs (AMD EPYC).", "VASP, AM05 single point with band energies (28 atoms, 24 k-points, bands at 166 k-points): 48 min on 32 vCPUs (AMD EPYC).", "Together these used 44 vCPU-hours."]}}